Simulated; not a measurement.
{"formula": "LiAlSi2O6", "space_group": "C2/c", "property": "the elastic constants, and the bulk, shear and Young's moduli", "method": {"name": "small strains, starting from the crystal as relaxed in MS2", "program": "VASP 6.6.1", "run_in": "MS2", "as_run": ["VASP strained the relaxed crystal, in MS2."], "in_general": "The cell is strained slightly along each independent direction, its atoms are relaxed, and the elastic constants are read from the stresses, in the ground state's own method and magnetic order. The moduli are Hill's means for a dense polycrystal at 0 K. They say how a perfect crystal gives at first, and nothing of when it yields or breaks. Our DFT code, VASP or ABINIT gives the forces and stresses, and our own scripts fit the constants to them. Outside our DFT code they also relax the atoms, and they correct VASP's stress for its cutoff."}, "notes": ["VASP strained the relaxed crystal, in MS2."], "structure": {"cell": {"a": 9.493, "b": 8.364, "c": 5.213, "beta": 110.42}, "sites": [["Li", "4e", 0, 0.2287, 0.25], ["Al", "4e", 0, 0.5932, 0.25], ["Si", "8f", 0.2068, 0.0938, 0.7432], ["O", "8f", 0.1086, 0.4166, 0.1413], ["O", "8f", 0.1357, 0.2682, 0.6999], ["O", "8f", 0.1435, 0.0161, 0.4371]], "relaxed_in": "MS2", "starting_structure": "a measured one from the Crystallography Open Database"}, "values": {"bulk_modulus_in_GPa": 146, "shear_modulus_in_GPa": 84, "Young's_modulus_in_GPa": 211}, "notes_on_the_results": {"notes": ["Elastic constants in GPa (atoms relaxed under strains of about 1%, x along a and y in the plane of a and b): C₁₁ = 227, C₁₂ = 96.7, C₁₃ = 107, C₂₂ = 227, C₂₃ = 91.9, C₃₃ = 281, C₄₄ = 102, C₅₅ = 103, C₆₆ = 81.8, C₁₅ = 32.8, C₂₅ = 2.9, C₃₅ = −14.4, C₄₆ = 2.0.", "A polycrystal, by Hill's mean: bulk modulus 146 GPa, shear modulus 83.6 GPa, Young's modulus 211 GPa, Poisson's ratio 0.26."]}, "run_times": {"this_calculation": ["The learned potential PET-OMat, finite-difference Hessian to precondition DFT's relaxation, 9 runs (20 atoms): 10 to 13 s each on 4 vCPUs (AMD EPYC), summing to 1.8 min.", "VASP, MS2 relaxation in a fixed cell for the elastic constants, 9 runs (20 atoms, 96 k-points): from 3.8 min (3 steps) to 14 min (7 steps) on 16 vCPUs, summing to 80 min.", "Together these used 22 vCPU-hours."]}}